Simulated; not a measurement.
{"what": "the F 1s, Si 2p and O 1s XPS lines at a defect", "defect": "a dangling bond on Si, backed by two N and one O", "passivant": "F", "place": "3.4 Å into the amorphous Si₂N₂O from interface 2, Si(001) under Si₂N₂O", "stack": "Si₂N₂O on Si(001)", "series": ["XPS lines: F on the dangling bonds in a stack of Si₂N₂O on Si(001)"], "model": "The clean cell has 244 atoms and is 11.5 × 11.5 Å in the plane. It repeats 18 Å of Si and 10 Å of amorphous Si₂N₂O, with no vacuum. In the plane the Si has r²SCAN's lattice constant (a = 5.444 Å). The film is one small, fully bonded network of about 2.9 g/cm³, which stands in for the glass. The channel's atoms with one, two and three bonds to O or N number 2, 6 and 1 at interface 1, and 2, 6 and 1 at interface 2. The cell is one of 48 networks that were annealed by switching bonds under a model of springs, with eight H atoms on chosen sorts of site. The learned potential PET-MAD relaxed the lowest, and r²SCAN chose among eight for a low energy, a clean gap, a small field in the channel and a usual density. The first choice broke bonds as it aged, and this is a later one. The cell was aged until 47 anneals and pushes with PET-MAD proposed nothing that r²SCAN put 0.01 eV lower. r²SCAN then relaxed its atoms and its period. A real interface has many local structures, and this is only one.", "method": "XPS binding energies by ΔSCF in VASP 6.6.1, with plane waves to 420 eV and PAW potentials, in the screened hybrid HSE06, the meta-GGA r²SCAN and the GGA PBEsol, each self-consistent. A binding energy is the total energy with one core electron taken from one atom, less the ground state's, with the atoms held. The valence electrons relax about the hole. The hole is spherical and has no spin, and the other core electrons are frozen, so there are no multiplets, spin–orbit splittings, satellites or widths. The structures were relaxed beforehand in our DFT code's HSE06. The runs have the one k-point (¼, ¼, ¼). The electron leaves the cell, and the hole's periodic images are removed by this study's own solution of Komsa and Pasquarello's model, with the layers' calculated optical permittivities. That leaves a lone hole at its nearest interface, with the thick layer on each side going on for ever, and with any layer of under 8.5 Å between them as it is. No layer has free carriers. The defect has the lowest form that a search found near its site, from starts that were built by rule or proposed by learned potentials. It's named as it was built, and its bonds show what it became. Only a few of the added and near atoms have a hole. Most near ones were picked for a bond to an added atom or for the largest change of their potential in our DFT code, so they aren't typical. Each charge has the spin that a search for lower electronic states found in our DFT code, and keeps it with the hole. Of the charges that stayed at the defect, those given are up to three that HSE06 has lowest as the Fermi level crosses the gap of Si, with the one at its top, and the neutral one of a bare O vacancy. None under −4 was tried, and those over +4 only for some impurities and added protons. The defect's own images are removed by that model too, with static permittivities, and its cell is lined up with the clean stack at the far atoms. The PAW files are F, H, N, O and Si_GW. VASP's warning from BRMIX comes once, as a charged cell's run starts from neutral atoms' densities, and is harmless there. Where mixing didn't settle, a run went on by direct minimisation, and any error from FEXCP is that first try's.", "known_errors": "Against measurements, this study's HSE06 values (r²SCAN's at metals) were off on average by 0.32 eV (28.4%) in 55 shifts of atoms at interfaces or defects (with the right sign in 50 of the 51 of 0.3 eV or more), 0.33 eV (12.1%) in 16 shifts between layers (with the right sign in 16 of the 16 of 0.3 eV or more) and 0.42 eV (42% of a typical shift of 1 eV) in 38 lines counted from another element's or from a metal's Fermi level. Our marks are 25% with nine right signs in ten for each of the first two groups, and 0.5 eV for the third. By those, the first misses. Without GeO₂'s values, whose miss led us to change Ge's PAW file, the first group was 0.29 eV (26.6%) off, and the first misses. 49 more measured values have no calculated one. A measured peak's assignment to a bonding is itself often inferred, and some were measured on another shell, as Ga's and Ge's 3d. Of the shifts in the first two groups, Si's 36 were 0.20 eV (10.8%) off; O's 12 were 0.50 eV (32.1%) off. As a test of the frozen core, HSE06's shifts between gas molecules were set against all-electron ΔSCF in PySCF: F 1s was, on average over 9 shifts, 0.05 eV (3%) off, mostly too large; Si 2p was, on average over 5 shifts, 0.26 eV (12%) too large; O 1s was, on average over 15 shifts, 0.02 eV (1%) off. In r²SCAN, a cell of twice the area moved six shifts in three clean stacks by up to 0.04 eV (4% of a shift of 1 eV), and a 4 × 4 mesh of k-points by up to 0.01. A shift between two layers includes this model's interface dipole. Its error can only be judged from the band offsets, which have the functional's own error too. Over this study's defects the size checks average 0.02, 0.03 and 0.07 eV at charges 0, ±1 and ±2 (about 9, 3 and 6% of the initial-state changes), though far-reaching forms have none. At ±3 and ±4, where few have one, the correction for the defect's images averages 0.4 eV (25%). No higher charge has one, so those are the least sure. ", "conventions": "A shift is positive where the binding energy is higher, and counts from a layer's mean line in the clean stack: Si 2p from that of the Si and O 1s from that of the amorphous Si₂N₂O. A mean line is that of the layer's regular inner atoms, with their mean initial state and the mean screening of up to three of them. A shift's initial-state part is that of the core's Kohn–Sham level in the ground state, and its final-state part is the rest, which comes from how the hole is screened. Each binding energy is calculated as a difference from the same line in a gas, and put on an absolute scale by the measured F 1s at 694.23 eV in HF (as given in Huang, J. Chem. Theory Comput., 20, 7990, 2024), Si 2p at 107.3 eV in SiH₄ (as given in Ozaki, arXiv:1607.05544, 2016) and O 1s at 539.9 eV in H₂O (as given in Huang, J. Chem. Theory Comput., 20, 7990, 2024). A shift uses no measured value. The valence edge of Si is its bulk's, at the layer's middle in the clean stack, in each functional's own bands, and a crystal's includes spin–orbit coupling. Its distance from this cell's last filled level is our DFT code's, with r²SCAN's for PBEsol. A measurement from the Fermi level is higher by that level's height over the edge. An IAO charge is an atom's charge in our DFT code's intrinsic atomic orbitals, in HSE06, without the hole. Atoms keep their numbers in the clean stack. A depth counts from the plane that divides two layers, which an interface's own atoms can lie on either side of. Both interfaces are Si(001) under Si₂N₂O. Added atoms follow the last. A change is an atom's binding energy with the defect, less its own in the clean stack. Places in Å count from the defect's centre, with z across the layers.", "mean_lines_of_the_clean_stack": [{"line": "Si 2p", "layer": "Si", "inner_atoms": 81, "of_which_a_hole_counts_in_the_mean": 1, "shift_eV": "the zero", "Si 2p binding energy from the valence edge of Si, eV": {"HSE06": 99.16, "r²SCAN": 99.3, "PBEsol": 99.62}, "standard_deviation_of_their_initial_state_shifts_in_PBEsol_eV": 0.12, "slope_of_the_layer's_initial_state_shifts_along_z_in_PBEsol_eV_per_nm": -0.03, "part of the line that is screening by the other layers, in the continuum model, eV": 0.02}, {"line": "Si 2p", "layer": "amorphous Si₂N₂O", "inner_atoms": 18, "of_which_a_hole_counts_in_the_mean": 3, "shift_eV": {"HSE06": 2.82, "r²SCAN": 2.94, "PBEsol": 2.61}, "Si 2p binding energy from the valence edge of Si, eV": {"HSE06": 101.98, "r²SCAN": 102.24, "PBEsol": 102.23}, "standard_deviation_of_their_initial_state_shifts_in_PBEsol_eV": 0.3, "slope_of_the_layer's_initial_state_shifts_along_z_in_PBEsol_eV_per_nm": 0.22, "part of the line that is screening by the other layers, in the continuum model, eV": -0.16}, {"line": "O 1s", "layer": "amorphous Si₂N₂O", "inner_atoms": 5, "of_which_a_hole_counts_in_the_mean": 3, "shift_eV": "the zero", "O 1s binding energy from the valence edge of Si, eV": {"HSE06": 531.49, "r²SCAN": 531.83, "PBEsol": 531.99}, "standard_deviation_of_their_initial_state_shifts_in_PBEsol_eV": 0.11, "slope_of_the_layer's_initial_state_shifts_along_z_in_PBEsol_eV_per_nm": 0.22, "part of the line that is screening by the other layers, in the continuum model, eV": -0.15}], "the_same_atoms_in_the_clean_stack": [{"atom": "Si175", "place": "3.4 Å into the amorphous Si₂N₂O from interface 2", "bonds_angstrom": {"H176": 1.433, "O232": 1.67, "N151": 1.706, "N160": 1.752}, "iao_charge": 1.38, "Si 2p shift, eV": {"HSE06": 2.41, "r²SCAN": 2.51, "PBEsol": 2.21}, "parts_of_PBEsol's_shift_eV": {"initial_state": 0.65, "final_state": 1.56}}, {"atom": "O243", "place": "2.6 Å into the amorphous Si₂N₂O from interface 2", "bonds_angstrom": {"Si214": 1.594, "Si193": 1.624}, "bond_angles_degrees": [143], "iao_charge": -0.89, "O 1s shift, eV": {"HSE06": 0.04, "r²SCAN": 0.04, "PBEsol": 0.06}, "parts_of_PBEsol's_shift_eV": {"initial_state": 0.17, "final_state": -0.11}}], "with_the_defect": [{"charge": "0", "net_spin_moment_mu_B": 0, "Fermi levels at which our DFT code's HSE06 has it lowest of the charges that stayed at the defect, in eV over the valence edge of Si where that layer comes nearest, in a gap of 1.13 eV": [0.0, 1.13], "place": "3.2 Å into the amorphous Si₂N₂O from interface 2", "new_bonds_angstrom": {"Si175–F245": 1.57}, "atoms_with_a_hole": [{"atom": "F245", "which": "added", "place": "3.0 Å into the amorphous Si₂N₂O from interface 2", "bonds_angstrom": {"Si175": 1.574}, "iao_charge": -0.53, "F 1s binding energy from the valence edge of Si, eV": {"HSE06": 685.83, "r²SCAN": 686.24, "PBEsol": 686.31}}, {"atom": "Si175", "which": "bonded to the added F", "place": "3.4 Å into the amorphous Si₂N₂O from interface 2", "bonds_angstrom": {"F245": 1.574, "O232": 1.659, "N151": 1.685, "N160": 1.739}, "iao_charge": 1.72, "Si 2p shift, eV": {"HSE06": 3.54, "r²SCAN": 3.64, "PBEsol": 3.26}, "parts_of_PBEsol's_shift_eV": {"initial_state": 1.53, "final_state": 1.73}, "change_eV": {"HSE06": 1.14, "r²SCAN": 1.13, "PBEsol": 1.06}, "parts_of_PBEsol's_change_eV": {"initial_state": 0.88, "final_state": 0.18}}, {"atom": "O243", "which": "3.0 Å from the defect's centre", "place": "2.6 Å into the amorphous Si₂N₂O from interface 2", "bonds_angstrom": {"Si214": 1.581, "Si193": 1.613}, "bond_angles_degrees": [147], "iao_charge": -0.89, "O 1s shift, eV": {"HSE06": -0.16, "r²SCAN": -0.15, "PBEsol": -0.12}, "parts_of_PBEsol's_shift_eV": {"initial_state": -0.12, "final_state": 0.0}, "change_eV": {"HSE06": -0.2, "r²SCAN": -0.19, "PBEsol": -0.19}, "parts_of_PBEsol's_change_eV": {"initial_state": -0.28, "final_state": 0.09}}], "near_atoms_angstrom": {"F245": [-0.16, 0.74, 0.21], "Si175": [0.16, -0.74, -0.21], "O232": [1.45, -0.82, 0.83], "N151": [0.47, -0.73, -1.87], "N160": [-1.23, -1.76, -0.01], "O222": [-1.08, 1.43, -2.01], "Si186": [0.27, 0.8, -2.56], "O243": [-1.67, 2.44, 0.61], "H172": [3.06, 0.43, 0.29], "O228": [1.47, 1.74, -2.13], "Si193": [-1.34, 2.65, -0.96], "Si198": [1.43, -2.13, 1.81], "Si192": [-0.64, -3.01, 1.04], "Si201": [-2.58, -1.9, -1.1], "N144": [-0.14, -2.3, 2.54], "N162": [1.04, -3.27, 0.57], "Si195": [0.95, -1.86, -3.06], "N126": [0.05, 3.68, -0.9], "Si214": [-2.75, 2.08, 1.7]}, "PBEsol's initial-state changes of the near atoms' lines, with no hole, eV": {"Si175 2p": 0.88, "O232 1s": 0.07, "N151 1s": 0.12, "N160 1s": 0.18, "O222 1s": -0.03, "Si186 2p": 0.06, "O243 1s": -0.28, "O228 1s": 0.0, "Si193 2p": -0.03, "Si198 2p": 0.05, "Si192 2p": 0.02, "Si201 2p": 0.12, "N144 1s": 0.06, "N162 1s": 0.04, "Si195 2p": 0.07, "N126 1s": -0.01, "Si214 2p": -0.12}}], "agreement_of_the_functionals_on_the_changes": {"margin": 0.1, "all methods": {"on_each_atom's_sign": {"agree": 2, "disagree": 0}, "on_each_pair's_order": {"agree": 1, "disagree": 0}}, "r²SCAN against HSE06": {"on_each_atom's_sign": {"agree": 2, "disagree": 0}, "on_each_pair's_order": {"agree": 1, "disagree": 0}, "mean_difference": 0.0, "mean_absolute_difference_as_percent_of_the_mean_size": 1.5, "mean_absolute_difference_in_changes_between_atoms_as_percent_of_their_mean_size": 1.5}, "PBEsol against HSE06": {"on_each_atom's_sign": {"agree": 2, "disagree": 0}, "on_each_pair's_order": {"agree": 1, "disagree": 0}, "mean_difference": -0.035, "mean_absolute_difference_as_percent_of_the_mean_size": 6.7, "mean_absolute_difference_in_changes_between_atoms_as_percent_of_their_mean_size": 6.7}}, "median minutes for one hole on 32 CPUs, with each functional starting from the last one's orbitals": {"PBEsol": 2.9, "r²SCAN": 4.0, "HSE06": 17.1}, "run_times": ["single points of the ground state in VASP, in PBEsol, then r²SCAN, then HSE06, 2 runs (244 atoms): 1,806 to 2,031 s each on 32 vCPUs (AMD EPYC).", "single points with a core hole in VASP, in PBEsol, then r²SCAN, then HSE06, 12 runs (244 atoms): 919 to 1,900 s each on 32 vCPUs (AMD EPYC, Intel Xeon)."]}